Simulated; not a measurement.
{"formula": "ScPd6Zn3", "space_group": "P2_1/m", "property": "Bader charges", "method": {"name": "r²SCAN, with Bader's analysis of the density", "program": "our DFT code", "known_error": "In our tests on over 100 crystals, our DFT code's and VASP's mean charges of an element differed by 0.01 e in the median, and by about 0.3 e at most, in perchlorates, where our DFT code's match a calculation with all the electrons."}, "notes": ["Sites are numbered by element in the order of the structure's list, and are given only where an element's atoms differ by 0.05 e or more.", "A Bader charge is not an oxidation state: in a salt it's usually smaller, and in an alloy it also counts how the atoms share the space.", "Our own script averages the atoms' charges, and gives any maximum of the density on a bond between two like atoms of a non-metal or metalloid to those atoms.", "Electrons between the atoms, as in an electride, count as an atom's unless the density has a maximum there."], "values": {"mean_charges_e": {"Sc": 1.63, "Pd": -0.51, "Zn": 0.48}, "charges_of_unlike_sites_e": {"Pd1": -0.66, "Pd2": -0.48, "Pd3": -0.39, "Pd4": -0.7, "Pd5": -0.42, "Pd6": -0.42}, "mean_basin_volumes_Å3": {"Sc": 10.2, "Pd": 17.3, "Zn": 11.3}}, "structure": {"cell": {"a": 8.125, "b": 4.092, "c": 8.972, "beta": 97.3}, "sites": [["Sc", "2e", 0.0617, 0.25, 0.3796], ["Pd", "2e", 0.1675, 0.25, 0.7128], ["Pd", "2e", 0.3766, 0.25, 0.3087], ["Pd", "2e", 0.5392, 0.25, 0.8997], ["Pd", "2e", 0.7342, 0.25, 0.4835], ["Pd", "2e", 0.8477, 0.25, 0.787], ["Pd", "2e", 0.9338, 0.25, 0.0886], ["Zn", "2e", 0.2479, 0.25, 0.0221], ["Zn", "2e", 0.4504, 0.25, 0.6043], ["Zn", "2e", 0.6513, 0.25, 0.1876]], "relaxed_in": "r²SCAN", "starting_structure": "a calculated one from the Alexandria database"}, "ground_state": {"method": "r²SCAN", "program": "our DFT code", "energy_above_hull_meV_per_atom": 45, "magnetic_order": "none"}, "run_times": {"this_property": ["Our DFT code, r²SCAN single point with Bader charges (20 atoms, 320 k-points): 55 s on 16 vCPUs (Intel Xeon)."]}}